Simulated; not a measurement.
{"formula": "Co2CrO5", "space_group": "C2/c", "property": "magnetic ordering temperature, exchange couplings and magnons", "method": {"name": "r²SCAN+U (U = 2.3 eV on Co and 1 eV on Cr) fit to collinear orders' energies, with a classical Monte Carlo", "program": "The DFT code and UppASD 6.0.2", "known_error": "On oxides and fluorides with a U it was mostly too low, and came within a quarter of the measured ordering temperature for 7 of 9 in our first test but only 1 of 11 in a second, where it gave 0.1 to 2 times the measured one, and it was far too high for a ferromagnetic iodide."}, "notes": ["These values belong to the calculated collinear order, which may well not be the real one, and another order would have others.", "The couplings are from the energies of collinear orders, with the relaxed crystal held. 20 runs were made, in cells of up to 32 atoms. The k-meshes have 72 to 144 points.", "The Curie–Weiss temperature is much rougher than an ordering temperature, and can have the wrong sign where couplings compete.", "A coupling's neighbours are the number of such pairs that an atom of its first site has, on average.", "With the same couplings, quantum spins S would have mean-field and Curie–Weiss temperatures (S + 1)/S times as large as these classical ones.", "With a U the couplings and magnons may still be too strong. Classical spins order too low, which can hide that in the temperature.", "The remaining notes are on the crystal's structure and ground state.", "r²SCAN+U can choose the wrong magnetic order, or give one to a crystal that really has none."], "caution": "Some of these results are doubtful; see the notes after them.", "values": {"neel_temperature_K": null, "mean_field_temperature_K": null, "curie_weiss_temperature_K": 28, "model_keeps_the_order": null, "magnon_bandwidth_meV": null, "mean_spins_with_what_they_induce_μB": {"Cr": 2.0}, "chief_couplings": [{"pair": "Cr–Cr", "distance_Å": 3.44, "neighbours": 2, "spins": "parallel", "J_meV": 5.47}, {"pair": "Cr–Cr", "distance_Å": 5.25, "neighbours": 2, "spins": "half opposed", "J_meV": 2.24}, {"pair": "Cr–Cr", "distance_Å": 5.25, "neighbours": 4, "spins": "half opposed", "J_meV": -1.48}, {"pair": "Cr–Cr", "distance_Å": 5.98, "neighbours": 4, "spins": "opposed", "J_meV": -0.37}, {"pair": "Cr–Cr", "distance_Å": 6.88, "neighbours": 2, "spins": "parallel", "J_meV": -0.71}, {"pair": "Cr–Cr", "distance_Å": 7.15, "neighbours": 2, "spins": "half opposed", "J_meV": 0.82}, {"pair": "Cr–Cr", "distance_Å": 7.15, "neighbours": 2, "spins": "half opposed", "J_meV": -0.51}]}, "structure": {"cell": {"a": 9.284, "b": 4.89, "c": 6.881, "beta": 111.79}, "sites": [["Co", "8f", 0.12, 0.4926, 0.2079], ["Cr", "4a", 0, 0, 0], ["O", "4e", 0, 0.7996, 0.25], ["O", "8f", 0.0852, 0.3453, 0.4439], ["O", "8f", 0.1882, 0.1522, 0.153]], "relaxed_in": "r²SCAN+U (U = 2.3 eV on Co and 1 eV on Cr)", "starting_structure": "a calculated one from the Open Quantum Materials Database"}, "ground_state": {"method": "r²SCAN+U", "program": "dft", "energy_above_hull_meV_per_atom": 96, "magnetic_order": "antiferromagnetic"}, "notes_on_the_results": {"notes": ["Some of its fitted couplings may be false, so none of these values can be relied on.", "They are fitted to E = −Σ J e·e over pairs of unit vectors, so a positive J favours parallel spins. There are 9 couplings, out to 7.2 Å, which take in those of longer bonds. Of the couplings, 2 are too small to tell from none, and taken as none. The fit has no separate term for one bond within that reach, at 7.16 Å, so its coupling is either missing or taken in by others. The fit misses the energies by 0.37 meV per spin, where those energies span 16 meV per spin. With only 7 of the couplings it misses by 0.58, so the others may be standing in for something else, and the results are rough.", "All of one atom's couplings add up to: Cr +11.0 meV. In such a sum each counts as positive where it favours this order. In the model, parallel spins lie 1.9 meV per spin above this order, with the structure held.", "Cooled in UppASD, the model ends in a spiral or canted state, 0.07 meV per spin below this order. That gain is 1.2% of the cooled state's energy. In that state the Cr–Cr pairs at 5.25 Å that are opposed in this order have a mean cosine of +0.03, and the Cr–Cr pairs at 5.25 Å that are parallel in this order have a mean cosine of +0.05. The gain is under twice what the fit misses its own energies by, so it doesn't show which state is really lower.", "In a classical Monte Carlo (UppASD) the cooled state orders at 11 K, against 43 K in mean field. Since that state isn't the collinear order that was calculated, neither of its temperatures is given as a value.", "The fit has strong couplings of opposite signs at about 5.2 Å. They may stand in for a longer bond that it lacks, in which case its ordering temperature and magnons may be far off.", "The remaining notes are on the crystal's structure and ground state.", "In our tests on oxides of tetravalent or pentavalent Cr, so narrow a gap in r²SCAN with a U was typically a quarter of HSE06's. So it may be several times too narrow, though the only one that we could set against measurement was too wide."]}, "run_times": {"this_property": ["r²SCAN+U single point, 20 runs (spin-polarised): from 26 s (16 atoms, 144 k-points) to 2.5 min (32 atoms, 72 k-points) on 16 vCPUs (AMD EPYC), summing to 23 min.", "UppASD, classical Heisenberg Monte Carlo temperature scan with the model's ground state (4 spins and 36 couplings per cell, supercells of some thousands of spins): 21 s on 16 vCPUs (Intel Xeon).", "Together these used 6.3 vCPU-hours."]}}